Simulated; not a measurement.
{"material": "Ca₀.₅Pb₀.₅Zr₀.₂₅Ti₀.₇₅O₃/SrHfO₃ on Sr₀.₅Pb₀.₅Zr₀.₅Ti₀.₅O₃(001)", "family": "junctions of perovskite oxides", "design": {"substrate": "Sr0.5Pb0.5Zr0.5Ti0.5O3", "face": "001", "first": "Ca0.5Pb0.5Zr0.25Ti0.75O3", "second": "SrHfO3"}, "junction": "Ca₀.₅Pb₀.₅Zr₀.₂₅Ti₀.₇₅O₃/SrHfO₃ on Sr₀.₅Pb₀.₅Zr₀.₅Ti₀.₅O₃(001)", "structure": "perovskite", "substrate": "Sr₀.₅Pb₀.₅Zr₀.₅Ti₀.₅O₃", "face": "(001)", "method": {"program": "dft", "version": "0.2.0 for most permittivities and relaxations of superlattices", "settings": "PAW at 520 eV. Each layer is relaxed in r²SCAN as a strained bulk crystal. Its band edges are those of a dielectric-dependent hybrid, which is PBE0 with its share of exact exchange set once to the inverse of the layer's electronic permittivity in r²SCAN. r²SCAN adds the shifts from a finer k-mesh and from spin–orbit coupling. The potentials at the atoms of an r²SCAN superlattice line up the two layers, whose middles are held while the interfaces relax, and the barriers are the mean of its two interfaces'."}, "check_against_measurements": {"summary": "The barrier for holes was compared with five measured junctions (Schafranek et al., 2011; Treske et al., 2015; Baniecki et al., 2017; Kim et al., 2019; Hoffmann et al., 2026), which are too few for a verdict. Two of the five are photoemission values that their authors think 0.3 and 0.4 eV too small, and two more junctions were left out since laboratories disagree. Its mean error was 0.58 eV in a value, more than the measured values' mean size of 0.34 eV, and 0.43 eV in a change between two junctions, which beats predicting no change (0.73 eV) only through one of the five. Two barriers calculated as 1.1 eV were measured as 0.16 and 0.30 eV, and one calculated as −0.54 eV as 0.15 eV. HSE06, which hadn't been chosen beforehand, did better on the same five, with 0.37 eV in a value and 0.16 eV in a change. The barrier for electrons did worse than predicting no change, with a mean error of 1.2 eV on six junctions, whose values were derived from valence offsets and gaps, or from tunnelling fits that their authors call underestimates (Kim et al., 2017 and 2019; Cho et al., 2021). Alloys and the gaps are unchecked.", "properties": {"barrier for holes": {"bar": "missed, with too few cases, an error in a change of 0.43 eV, against a bar of 0.35 and 0.73 for predicting no change, and an error in a value of 0.58 eV, against a bar of 0.17", "least_change_taken_as_resolved": "0.75 eV"}}, "failed": {"barrier for electrons": "an error in a change of 0.83 eV, against a bar of 0.13 and 0.27 for predicting no change"}}, "warnings": "An alloy is one small ordered cell, the interfaces are undoped, and the atoms don't vibrate. Whether a layer could be grown, or would relax its strain, separate or take another structure, is untested. Each bulk layer keeps a centre of inversion, so a ferroelectric is calculated unpolarised. The superlattice's free planes can polarise. In five junctions with a titanate, barring their moves in the plane changed the r²SCAN line-up by up to 0.05 eV. Relaxed in the DFT code's r²SCAN, eleven alloys' lattice constants lay from 0.1% below to 0.8% above the interpolated ones, so an alloy's strains can be out by that much. Two B cations in equal amounts are in rock-salt order, whose gap may be far from a random alloy's. The layers share an AO plane at one interface and a BO₂ plane at the other, and the barriers are the mean of the two. Those planes leave no charge even where the cations' valences differ, so any electron gas is left out.", "definitions": "The barrier for electrons is the second layer's conduction edge less the first's, and that for holes is the first's valence edge less the second's. Of the four methods, the last is the result, and the only one that the check against measurements speaks of. The substrate only sets the lattice in the plane. Strain is positive under tension, against a lattice that in an alloy is interpolated linearly between calculated ones.", "barriers_from_the_first_layer_into_the_second_eV": {"r²SCAN": {"electrons": 2.074, "holes": 1.022}, "HSE06": {"electrons": 1.954, "holes": 1.389}, "dielectric-dependent hybrid": {"electrons": 2.244, "holes": 1.738}, "that hybrid with spin–orbit coupling": {"electrons": 2.201, "holes": 1.702}}, "calculated_alignment": "straddling (type I)", "layers": [{"material": "Ca₀.₅Pb₀.₅Zr₀.₂₅Ti₀.₇₅O₃", "is_an_ordered_model_of_an_alloy": true, "strains_along_the_cell_vectors_in_the_plane_percent": [2.41, 2.41], "principal_strains_in_the_plane_percent": [2.41, 2.41], "strain_along_the_growth_percent": -1.59, "mean_bonds_A": {"Zr–O": 2.094, "Ti–O": 1.993}, "mean_B_O_B_angles_degrees": {"in the plane": 160.8, "across the plane": 155.9}, "electronic_permittivity_r2scan": 6.15, "share_of_exact_exchange": 0.163, "orbitals_of_the_edges_r2scan": {"valence": {"O 2p": 0.741, "Pb 6s": 0.246, "Pb 6p": 0.009}, "conduction": {"O 2p": 0.016, "Ti 3d": 0.98}}, "gap_eV": {"r²SCAN": 1.559, "HSE06": 2.395, "dielectric-dependent hybrid": 2.447, "that hybrid with spin–orbit coupling": 2.423}, "structure_before_relaxing_A": {"symbols": ["O", "O", "O", "O", "O", "O", "O", "O", "O", "O", "O", "O", "Zr", "Ti", "Ti", "Ti", "Ca", "Pb", "Ca", "Pb"], "cell": [[5.686, 0.0, 0.0], [0.0, 5.686, 0.0], [0.0, 0.0, 7.739458]], "positions": [[1.27935, 1.56365, -0.193504], [4.12235, 1.27935, 0.193504], [1.56365, 4.40665, -0.193504], [4.40665, 4.12235, 0.193504], [0.284274, 0.0, 1.934864], [2.558726, 2.843, 1.934864], [1.27935, 1.56365, 4.063233], [4.12235, 1.27935, 3.676225], [1.56365, 4.40665, 4.063233], [4.40665, 4.12235, 3.676225], [-0.284274, 0.0, 5.804593], [3.127274, 2.843, 5.804593], [0.0, 0.0, 0.0], [2.843, 2.843, 0.0], [0.0, 0.0, 3.869729], [2.843, 2.843, 3.869729], [2.843, 0.0, 1.934864], [0.0, 2.843, 1.934864], [2.843, 0.0, 5.804593], [0.0, 2.843, 5.804593]]}, "structure_after_relaxing_A": {"symbols": ["O", "O", "O", "O", "O", "O", "O", "O", "O", "O", "O", "O", "Zr", "Ti", "Ti", "Ti", "Ca", "Pb", "Ca", "Pb"], "cell": [[5.686, 0.0, 0.0], [0.0, 5.686, 0.0], [0.015238, -0.021607, 7.726431]], "positions": [[1.377519, 1.552324, 7.447585], [4.040161, 1.286023, 0.332921], [1.661076, 4.37837, 7.39351], [4.323719, 4.11207, 0.278847], [0.47036, -0.039645, 2.011763], [2.51921, 2.975946, 1.954166], [1.375838, 1.464285, 4.119316], [4.155081, 1.29871, 3.542886], [1.546157, 4.365684, 4.183545], [4.3254, 4.200108, 3.607115], [5.230877, 0.018039, 5.714668], [3.182028, 2.688447, 5.772266], [-0.0, 0.0, 0.0], [2.843, 2.843, 0.0], [0.007619, -0.010803, 3.863216], [2.850619, 2.832197, 3.863216], [2.869212, -0.190067, 1.988236], [-0.103773, 2.770173, 1.986025], [2.832025, 0.16846, 5.738195], [0.119011, 2.89422, 5.740407]]}}, {"material": "SrHfO₃", "is_an_ordered_model_of_an_alloy": false, "strains_along_the_cell_vectors_in_the_plane_percent": [-1.63, -1.63], "principal_strains_in_the_plane_percent": [-1.63, -1.63], "strain_along_the_growth_percent": 1.1, "mean_bonds_A": {"Hf–O": 2.071}, "mean_B_O_B_angles_degrees": {"in the plane": 155.3, "across the plane": 160.3}, "electronic_permittivity_r2scan": 4.09, "share_of_exact_exchange": 0.244, "orbitals_of_the_edges_r2scan": {"valence": {"O 2p": 0.977, "Hf 5p": 0.01, "Hf 4f": 0.01}, "conduction": {"O 2p": 0.024, "Hf 5d": 0.975}}, "gap_eV": {"r²SCAN": 4.655, "HSE06": 5.739, "dielectric-dependent hybrid": 6.429, "that hybrid with spin–orbit coupling": 6.326}, "structure_before_relaxing_A": {"symbols": ["O", "O", "O", "O", "O", "O", "O", "O", "O", "O", "O", "O", "Hf", "Hf", "Hf", "Hf", "Sr", "Sr", "Sr", "Sr"], "cell": [[5.686, 0.0, 0.0], [0.0, 5.686, 0.0], [0.0, 0.0, 8.254813]], "positions": [[1.27935, 1.56365, -0.206374], [4.12235, 1.27935, 0.206374], [1.56365, 4.40665, -0.206374], [4.40665, 4.12235, 0.206374], [0.284295, 0.0, 2.063703], [2.558705, 2.843, 2.063703], [1.27935, 1.56365, 4.333781], [4.12235, 1.27935, 3.921032], [1.56365, 4.40665, 4.333781], [4.40665, 4.12235, 3.921032], [-0.284295, 0.0, 6.19111], [3.127295, 2.843, 6.19111], [0.0, 0.0, 0.0], [2.843, 2.843, 0.0], [0.0, 0.0, 4.127406], [2.843, 2.843, 4.127406], [2.843, 0.0, 2.063703], [0.0, 2.843, 2.063703], [2.843, 0.0, 6.19111], [0.0, 2.843, 6.19111]]}, "structure_after_relaxing_A": {"symbols": ["O", "O", "O", "O", "O", "O", "O", "O", "O", "O", "O", "O", "Hf", "Hf", "Hf", "Hf", "Sr", "Sr", "Sr", "Sr"], "cell": [[5.686, 0.0, 0.0], [0.0, 5.686, 0.0], [0.0, 0.0, 8.263706]], "positions": [[1.174868, 1.668367, 7.995901], [4.017868, 1.174633, 0.267804], [1.668132, 4.511367, 7.995901], [4.511132, 4.017633, 0.267804], [0.34962, 0.077839, 2.065926], [2.49338, 2.920839, 2.065926], [1.174868, 1.668367, 4.399657], [4.017868, 1.174633, 3.864048], [1.668132, 4.511367, 4.399657], [4.511132, 4.017633, 3.864048], [5.33638, -0.077839, 6.197779], [3.19262, 2.765161, 6.197779], [0.0, -0.0, -0.0], [2.843, 2.843, -0.0], [-0.0, -0.0, 4.131853], [2.843, 2.843, 4.131853], [2.864278, -0.149578, 2.065926], [-0.021278, 2.693422, 2.065926], [2.821722, 0.149578, 6.197779], [0.021278, 2.992578, 6.197779]]}}], "superlattice": {"thicknesses_A": {"Ca₀.₅Pb₀.₅Zr₀.₂₅Ti₀.₇₅O₃": 21.2, "SrHfO₃": 26.9}, "atoms_held": [1, 3, 6, 8, 11, 14, 17, 20, 23, 26, 29, 31, 34, 36, 39, 42, 45, 48, 51, 53, 56, 59, 63, 66, 70, 73, 76, 79, 82, 85, 89, 92, 95, 98, 102, 105, 108, 111, 115, 118], "structure_before_relaxing_A": {"symbols": ["O", "O", "O", "O", "O", "O", "O", "O", "O", "O", "O", "O", "O", "O", "O", "O", "O", "O", "O", "O", "O", "O", "O", "O", "O", "O", "O", "O", "O", "O", "O", "O", "O", "Zr", "Zr", "Zr", "Ti", "Ti", "Ti", "Ti", "Ti", "Ti", "Ti", "Ti", "Ca", "Ca", "Ca", "Pb", "Pb", "Pb", "Ca", "Ca", "Pb", "Pb", "Pb", "O", "O", "O", "O", "O", "O", "O", "O", "O", "O", "O", "O", "O", "O", "O", "O", "O", "O", "O", "O", "O", "O", "O", "O", "O", "O", "O", "O", "O", "O", "O", "O", "O", "O", "O", "O", "O", "O", "O", "Hf", "Hf", "Hf", "Hf", "Hf", "Hf", "Hf", "Hf", "Hf", "Hf", "Hf", "Hf", "Hf", "Sr", "Sr", "Sr", "Sr", "Sr", "Sr", "Sr", "Sr", "Sr", "Sr", "Sr", "Sr", "Sr"], "cell": [[5.686, 0.0, 0.0], [0.0, 5.686, 0.0], [0.041904, -0.059419, 48.10473]], "positions": [[1.404186, 1.514512, 47.825884], [1.377519, 1.552324, 7.447585], [1.392757, 1.530717, 15.174016], [4.055399, 1.264416, 8.059352], [4.070637, 1.242809, 15.785783], [1.687743, 4.340558, 47.771809], [1.661076, 4.37837, 7.39351], [1.676314, 4.356763, 15.119941], [4.338957, 4.090463, 8.005278], [4.354195, 4.068856, 15.731709], [0.47036, 5.646355, 2.011763], [0.485598, 5.624748, 9.738194], [0.500836, 5.603141, 17.464625], [2.51921, 2.975946, 1.954166], [2.534448, 2.954339, 9.680597], [2.549686, 2.932732, 17.407028], [1.375838, 1.464285, 4.119316], [1.391076, 1.442678, 11.845747], [1.406314, 1.421071, 19.572178], [4.155081, 1.29871, 3.542886], [4.170319, 1.277103, 11.269317], [4.185557, 1.255496, 18.995748], [1.546157, 4.365684, 4.183545], [1.561395, 4.344077, 11.909976], [1.576633, 4.32247, 19.636407], [4.3254, 4.200108, 3.607115], [4.340638, 4.178501, 11.333546], [4.355876, 4.156894, 19.059977], [5.230877, 0.018039, 5.714668], [5.246115, -0.003568, 13.441099], [3.182028, 2.688447, 5.772266], [3.197266, 2.66684, 13.498697], [3.212504, 2.645233, 21.225128], [0.0, -0.0, -0.0], [0.015238, 5.664393, 7.726431], [0.030476, 5.642786, 15.452862], [2.858238, 2.821393, 7.726431], [2.873476, 2.799786, 15.452862], [0.007619, 5.675197, 3.863216], [0.022857, 5.65359, 11.589647], [0.038095, 5.631983, 19.316078], [2.850619, 2.832197, 3.863216], [2.865857, 2.81059, 11.589647], [2.881095, 2.788983, 19.316078], [2.869212, 5.495933, 1.988236], [2.88445, 5.474326, 9.714667], [2.899688, 5.452719, 17.441098], [5.582227, 2.770173, 1.986025], [5.597465, 2.748566, 9.712456], [5.612703, 2.726959, 17.438887], [2.832025, 0.16846, 5.738195], [2.847263, 0.146853, 13.464626], [0.119011, 2.89422, 5.740407], [0.134249, 2.872613, 13.466838], [0.149487, 2.851006, 21.193269], [1.216772, 1.608948, 23.045807], [1.216772, 1.608948, 31.309513], [1.216772, 1.608948, 39.573219], [4.059772, 1.115214, 23.581416], [4.059772, 1.115214, 31.845122], [4.059772, 1.115214, 40.108828], [4.017868, 1.174633, 0.267804], [1.710036, 4.451948, 23.045807], [1.710036, 4.451948, 31.309513], [1.710036, 4.451948, 39.573219], [4.553036, 3.958214, 23.581416], [4.553036, 3.958214, 31.845122], [4.553036, 3.958214, 40.108828], [4.511132, 4.017633, 0.267804], [0.391525, 0.01842, 25.379538], [0.391524, 0.01842, 33.643244], [0.391525, 0.01842, 41.90695], [2.535284, 2.86142, 25.379538], [2.535284, 2.86142, 33.643244], [2.535284, 2.86142, 41.90695], [1.216772, 1.608948, 27.713269], [1.216772, 1.608948, 35.976975], [1.216772, 1.608948, 44.240681], [4.059772, 1.115214, 27.17766], [4.059772, 1.115214, 35.441366], [4.059772, 1.115214, 43.705072], [1.710036, 4.451948, 27.713269], [1.710036, 4.451948, 35.976975], [1.710036, 4.451948, 44.240681], [4.553036, 3.958214, 27.17766], [4.553036, 3.958214, 35.441366], [4.553036, 3.958214, 43.705072], [5.378284, 5.548742, 21.247685], [5.378285, 5.548742, 29.511391], [5.378284, 5.548742, 37.775097], [5.378284, 5.548742, 46.038803], [3.234524, 2.705742, 29.511391], [3.234524, 2.705742, 37.775097], [3.234524, 2.705742, 46.038803], [0.041905, 5.626581, 23.313612], [0.041905, 5.626581, 31.577318], [0.041905, 5.626581, 39.841024], [2.884904, 2.783581, 23.313612], [2.884904, 2.783581, 31.577318], [2.884904, 2.783581, 39.841024], [2.843, 2.843, 0.0], [0.041905, 5.626581, 27.445465], [0.041905, 5.626581, 35.709171], [0.041905, 5.626581, 43.972877], [2.884904, 2.783581, 27.445465], [2.884904, 2.783581, 35.709171], [2.884904, 2.783581, 43.972877], [2.906182, 5.477003, 25.379538], [2.906182, 5.477003, 33.643244], [2.906182, 5.477003, 41.90695], [5.706627, 2.634003, 25.379538], [5.706627, 2.634003, 33.643244], [5.706627, 2.634003, 41.90695], [2.863626, 0.090159, 21.247685], [2.863626, 0.090159, 29.511391], [2.863626, 0.090159, 37.775097], [2.863626, 0.090159, 46.038803], [0.063183, 2.933159, 29.511391], [0.063183, 2.933159, 37.775097], [0.063183, 2.933159, 46.038803]]}, "structure_after_relaxing_A": {"symbols": ["O", "O", "O", "O", "O", "O", "O", "O", "O", "O", "O", "O", "O", "O", "O", "O", "O", "O", "O", "O", "O", "O", "O", "O", "O", "O", "O", "O", "O", "O", "O", "O", "O", "Zr", "Zr", "Zr", "Ti", "Ti", "Ti", "Ti", "Ti", "Ti", "Ti", "Ti", "Ca", "Ca", "Ca", "Pb", "Pb", "Pb", "Ca", "Ca", "Pb", "Pb", "Pb", "O", "O", "O", "O", "O", "O", "O", "O", "O", "O", "O", "O", "O", "O", "O", "O", "O", "O", "O", "O", "O", "O", "O", "O", "O", "O", "O", "O", "O", "O", "O", "O", "O", "O", "O", "O", "O", "O", "O", "Hf", "Hf", "Hf", "Hf", "Hf", "Hf", "Hf", "Hf", "Hf", "Hf", "Hf", "Hf", "Hf", "Sr", "Sr", "Sr", "Sr", "Sr", "Sr", "Sr", "Sr", "Sr", "Sr", "Sr", "Sr", "Sr"], "cell": [[5.686, 0.0, 0.0], [0.0, 5.686, 0.0], [0.041904, -0.059419, 48.10473]], "positions": [[1.198014, 1.594861, 47.741712], [1.377519, 1.552324, 7.447585], [1.39639, 1.53287, 15.175047], [4.055399, 1.264416, 8.059352], [4.072838, 1.232845, 15.790134], [1.684508, 4.400748, 47.744201], [1.661076, 4.37837, 7.39351], [1.692904, 4.366311, 15.132503], [4.338957, 4.090463, 8.005278], [4.370635, 4.0595, 15.701083], [0.437938, 5.625713, 2.006507], [0.485598, 5.624748, 9.738194], [0.492412, 5.614571, 17.469225], [2.47784, 3.042437, 2.005528], [2.534448, 2.954339, 9.680597], [2.613434, 2.931088, 17.390939], [1.312659, 1.488845, 4.126387], [1.391076, 1.442678, 11.845747], [1.441397, 1.445148, 19.519167], [4.052512, 1.290555, 3.560491], [4.170319, 1.277103, 11.269317], [4.242037, 1.235635, 19.038664], [1.543894, 4.459502, 4.229456], [1.561395, 4.344077, 11.909976], [1.56819, 4.265387, 19.556353], [4.331405, 4.141992, 3.639936], [4.340638, 4.178501, 11.333546], [4.35727, 4.210916, 19.096471], [5.213807, 0.035419, 5.720311], [5.246115, -0.003568, 13.441099], [3.161082, 2.681974, 5.792795], [3.197266, 2.66684, 13.498697], [3.193701, 2.71538, 21.234813], [-0.016558, 0.006099, -0.045958], [0.015238, 5.664393, 7.726431], [0.017567, 5.644786, 15.461918], [2.858238, 2.821393, 7.726431], [2.857104, 2.810223, 15.440954], [0.181274, 5.670587, 3.907349], [0.022857, 5.65359, 11.589647], [-0.104906, 5.618647, 19.301996], [3.027873, 2.78541, 3.867411], [2.865857, 2.81059, 11.589647], [2.683784, 2.809458, 19.315214], [2.89387, 5.454182, 2.05523], [2.88445, 5.474326, 9.714667], [2.843016, 5.465072, 17.422958], [5.719999, 2.795592, 1.992786], [5.597465, 2.748566, 9.712456], [5.526375, 2.717392, 17.439868], [2.879318, 0.174417, 5.775907], [2.847263, 0.146853, 13.464626], [0.162683, 2.900907, 5.769738], [0.134249, 2.872613, 13.466838], [-0.023795, 2.77378, 21.238111], [1.185471, 1.640642, 23.111376], [1.216772, 1.608948, 31.309513], [1.218214, 1.603294, 39.561199], [4.052836, 1.116129, 23.559354], [4.059772, 1.115214, 31.845122], [4.063243, 1.116477, 40.104687], [3.899244, 1.054992, 0.304621], [1.758277, 4.506895, 23.10965], [1.710036, 4.451948, 31.309513], [1.705972, 4.445726, 39.556762], [4.550559, 3.961033, 23.580969], [4.553036, 3.958214, 31.845122], [4.546758, 3.959589, 40.10308], [4.517413, 3.9592, 0.171997], [0.371783, 0.018196, 25.382419], [0.391524, 0.01842, 33.643244], [0.404899, 0.007514, 41.886356], [2.547861, 2.855301, 25.381624], [2.535284, 2.86142, 33.643244], [2.5203, 2.862483, 41.889516], [1.214091, 1.608983, 27.710559], [1.216772, 1.608948, 35.976975], [1.22824, 1.584962, 44.215311], [4.056081, 1.112984, 27.187086], [4.059772, 1.115214, 35.441366], [4.070117, 1.119841, 43.642944], [1.708924, 4.452509, 27.710767], [1.710036, 4.451948, 35.976975], [1.685817, 4.420642, 44.235482], [4.554258, 3.954692, 27.186071], [4.553036, 3.958214, 35.441366], [4.535986, 3.961915, 43.670134], [5.450783, 5.666794, 21.237741], [5.378131, 5.548818, 29.513446], [5.378284, 5.548742, 37.775097], [5.340711, 5.555981, 45.993073], [3.231931, 2.705783, 29.512952], [3.234524, 2.705742, 37.775097], [3.261026, 2.656378, 46.006531], [0.044841, 5.605445, 23.32413], [0.041905, 5.626581, 31.577318], [0.042149, 5.622886, 39.831382], [2.869432, 2.783402, 23.317282], [2.884904, 2.783581, 31.577318], [2.882087, 2.780088, 39.832726], [2.840173, 2.810354, -0.048279], [0.037779, 5.625133, 27.450598], [0.041905, 5.626581, 35.709171], [0.035516, 5.623655, 43.939975], [2.884605, 2.783891, 27.448268], [2.884904, 2.783581, 35.709171], [2.88503, 2.770058, 43.945976], [2.901213, 5.482655, 25.375914], [2.906182, 5.477003, 33.643244], [2.905688, 5.465068, 41.884233], [5.703352, 2.626558, 25.383101], [5.706627, 2.634003, 33.643244], [5.701588, 2.626952, 41.888025], [2.846982, 0.039061, 21.20841], [2.862148, 0.090192, 29.51127], [2.863626, 0.090159, 37.775097], [2.844468, 0.073116, 46.008114], [0.062136, 2.931447, 29.512031], [0.063183, 2.933159, 37.775097], [0.07404, 2.955829, 45.982397]]}}, "run_times": ["r²SCAN relaxation of a strained layer in the DFT code, 4 runs (20 atoms): 85 to 115 s each on 16 vCPUs (Intel Xeon).", "r²SCAN bands and permittivity of a strained layer in the DFT code, 2 runs (20 atoms): 87 to 167 s each on 16 vCPUs (AMD EPYC).", "r²SCAN, HSE06, dielectric-dependent hybrid and spin–orbit levels of a strained layer in the DFT code, 2 runs (20 atoms): 226 to 305 s each on 16 vCPUs (Intel Xeon).", "r²SCAN relaxation of the superlattice (120 atoms): 370 s on 16 vCPUs (Intel Xeon)."]}